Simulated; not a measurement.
{"formula": "La2Ti3VO10", "space_group": "C222", "property": "plasma frequency and Fermi velocity", "method": {"name": "r²SCAN+U (U = 1.4 eV on Ti and 1 eV on V)", "program": "The DFT code and BoltzTraP2 26.3.1", "known_error": "In our tests on 28 metals, its plasma frequencies missed the measured ones by 13% in the median and were mostly too high, most of all in the magnets Fe and FeSn, at 1.7 and 2.6 times the measured."}, "notes": ["BoltzTraP2 interpolated the bands from 264 irreducible k-points. The sums over the Fermi surface are at 300 K, without spin–orbit coupling. The plasma frequency is Drude's, unscreened. All electrons are taken to have one mean free path λ, which isn't calculated. Correlations that make electrons heavier are left out.", "These figures depend on the U, and this method can leave a real Mott insulator metallic.", "These are the figures of the magnetic order that is given, and can change much with that order.", "The remaining notes are on the crystal's structure and ground state.", "r²SCAN+U can choose the wrong magnetic order, or give one to a crystal that really has none.", "With a U, an order of the d orbitals can distort a crystal far more than it really does."], "caution": "Some of these results are doubtful; see the notes after them.", "structure": {"cell": {"a": 5.569, "b": 24.585, "c": 5.551}, "sites": [["La", "8l", 0.2499, 0.1646, 0.7521], ["Ti", "4k", 0.25, 0.25, 0.2479], ["Ti", "8l", 0.243, 0.0858, 0.2506], ["V", "2a", 0, 0, 0], ["V", "2c", 0.5, 0, 0.5], ["O", "4g", 0, 0.0871, 0], ["O", "4g", 0, 0.2595, 0], ["O", "4g", 0, 0.3931, 0], ["O", "4h", 0, 0.099, 0.5], ["O", "4h", 0, 0.2624, 0.5], ["O", "4h", 0, 0.406, 0.5], ["O", "8l", 0.1965, 0.1726, 0.2391], ["O", "8l", 0.2431, 0.488, 0.2533]], "relaxed_in": "r²SCAN+U (U = 1.4 eV on Ti and 1 eV on V)", "starting_structure": "a calculated one from the Alexandria database"}, "values": {"plasma_frequency_eV": 1.46, "rms_fermi_velocity_1e5_m_per_s": 3.68, "resistivity_times_mean_free_path_1e-16_ohm_m2": 86.4, "lowest_plasma_frequency_eV": 0.05, "highest_plasma_frequency_eV": 1.81, "resistivity_times_mean_free_path_along_best_axis_1e-16_ohm_m2": 56.3, "resistivity_times_mean_free_path_along_worst_axis_1e-16_ohm_m2": null, "spin_polarisation_of_current_percent": 99}, "ground_state": {"method": "r²SCAN+U", "program": "dft", "energy_above_hull_meV_per_atom": 68, "magnetic_order": "ferromagnetic", "kind_of_order_is_decided_in_this_method": false}, "notes_on_the_results": {"notes": ["The plasma frequency is 1.81 eV along c, 1.77 along a and 0.05 along b, with a root mean square of 1.46.", "The resistivity times λ is 56.3 × 10⁻¹⁶ Ω m² along c, 59.0 along a and 67000 along b, with a harmonic mean of 86.4. A product of over 999 isn't given as a value, since it is only rough, and the k-mesh's noise can make it far too low.", "The mean plasma frequency is 1.46 eV for the majority spin and 0.08 eV for the minority spin, which add in squares. In these sums the two spins have 0.07 and 0.00 states per eV and atom. With one relaxation time, the current's spin polarisation is 99%, in favour of the majority spin.", "A plasma frequency under 0.2 eV may be mostly the k-mesh's noise.", "The remaining notes are on the crystal's structure and ground state.", "The crystal's relaxation began in space group I-4m2 with 16 atoms in the primitive cell, and didn't keep that symmetry.", "The magnetic order is undecided, since an order that lay near or below parallel spins in rougher runs has no final run on this structure.", "The crystal comes out as a metal with its U, which suits insulators: a U favours moments, and an order of charges or orbitals that would open a gap can be missed."]}, "run_times": {"this_property": ["r²SCAN+U single point with band energies, 5 runs (32 atoms, 256 k-points, spin-polarised): from 2.5 min (bands at 48 k-points) to 9.2 min (bands at 320 k-points) on 16 vCPUs, summing to 26 min.", "BoltzTraP2, band interpolation and Boltzmann transport, 3 runs (32 atoms, 10 bands): from 2 s (48 irreducible k-points) to 3 s (264 irreducible k-points) on 4 vCPUs (Intel Xeon), summing to 7 s.", "Together these used 6.8 vCPU-hours."]}}